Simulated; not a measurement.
{"formula": "CoPt12Sn3", "space_group": "P4/mmm", "property": "magnetic moments under pressure", "method": {"name": "r²SCAN, from cells of slightly less and more volume with the shape and atoms relaxed, at 0 K", "program": "dft", "known_error": "In our tests of r²SCAN on three strongly magnetic metals, the net moment's fall with pressure was within 12% of the measured one in two of them, but three times too small in YFe₂, and in 29 crystals whose d ln m/d ln V was 1 or more, another meta-GGA found no magnetic order in half, and typically differed by a factor of two in the rest."}, "notes": ["The values leave out spin–orbit coupling.", "The remaining notes are on the crystal's structure and ground state.", "r²SCAN puts the magnetic metals Cr, Fe and Co too low in energy beside many of their compounds, so one that has been made can seem unstable, most of all where that element is among its competing phases.", "r²SCAN can give a metal moments that are too large, or that the real one lacks, and can choose the wrong order."], "caution": "The crystal's structure or ground state is in some doubt; see the notes after the results.", "values": {"log_moment_slope_with_log_volume": 0.28, "hydrostatic_bulk_modulus_GPa": 226}, "structure": {"cell": {"a": 3.987, "c": 15.975}, "sites": [["Co", "1a", 0, 0, 0], ["Pt", "1c", 0.5, 0.5, 0], ["Pt", "1d", 0.5, 0.5, 0.5], ["Pt", "2h", 0.5, 0.5, 0.2463], ["Pt", "4i", 0, 0.5, 0.117], ["Pt", "4i", 0, 0.5, 0.3727], ["Sn", "1b", 0, 0, 0.5], ["Sn", "2g", 0, 0, 0.2427]], "relaxed_in": "r²SCAN", "starting_structure": "a calculated one from the Alexandria database"}, "ground_state": {"method": "r²SCAN", "program": "dft", "energy_above_hull_meV_per_atom": 11, "magnetic_order": "antiferromagnetic", "kind_of_order_is_decided_in_this_method": false}, "notes_on_the_results": {"notes": ["With 2% less and more volume (steps of 0.02 in ln V), and the shape and atoms relaxed, in the same magnetic order, the pressure changes by +4.76 and −4.27 GPa, which is a bulk modulus of 226 GPa. Each 1% of volume changes a by 0.33% and c by 0.34%.", "The integral of the spin density's size, which is 0.25 μB per atom, changes by −0.53% when squeezed and by +0.58% when stretched, so d ln m/d ln V is 0.28.", "The remaining notes are on the crystal's structure and ground state.", "The magnetic order is undecided, since the lowest states are too close to rank with confidence."]}, "run_times": {"this_property": ["r²SCAN relaxation in a fixed cell, 5 runs (32 atoms, 162 k-points, spin-polarised): from 77 s (2 steps) to 2.8 min (3 steps) on 16 vCPUs (Intel Xeon), summing to 9.7 min."]}}